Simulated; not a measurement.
{"formula": "Sr4P2O", "space_group": "I4/mmm", "property": "electric field gradients and quadrupole couplings", "method": {"name": "r²SCAN+rVV10", "program": "dft", "known_error": "In our tests on 74 crystals, 83 quadrupole couplings of various elements lay typically 10% from the measured ones, and within 25% four times in five, though small ones can be far off."}, "notes": ["The gradients are for atoms at rest. Vzz is the tensor's principal value of largest size. A coupling is the size of eQVzz/h, for the isotope's tabulated quadrupole moment Q (Stone, IAEA, INDC(NDS)-0833, 2021). A site's number counts its element's sites in the structure's order.", "The remaining notes are on the crystal's structure and ground state.", "The gap in r²SCAN+rVV10 is typically 20 to 30% too narrow, by our tests."], "structure": {"cell": {"a": 4.785, "c": 15.935}, "sites": [["Sr", "4c", 0, 0.5, 0], ["Sr", "4e", 0, 0, 0.1748], ["P", "4e", 0, 0, 0.3647], ["O", "2a", 0, 0, 0]], "relaxed_in": "r²SCAN+rVV10", "starting_structure": "a guess, made by putting other elements into a known structure and scaling its cell"}, "values": {"sites": {"Sr1": {"Vzz_1e21_V_per_m2": -13.7, "asymmetry": 0.02, "isotope": "87Sr", "quadrupole_coupling_size_MHz": 101, "highest_NQR_line_MHz": 16.9}, "Sr2": {"Vzz_1e21_V_per_m2": -5.03, "asymmetry": 0.0, "isotope": "87Sr", "quadrupole_coupling_size_MHz": 37.1, "highest_NQR_line_MHz": 6.18}, "P": {"Vzz_1e21_V_per_m2": -2.63, "asymmetry": 0.0}, "O": {"Vzz_1e21_V_per_m2": 4.76, "asymmetry": 0.0, "Vzz_axis": "along c", "isotope": "17O", "quadrupole_coupling_size_MHz": 2.95, "highest_NQR_line_MHz": 0.884}}}, "ground_state": {"method": "r²SCAN+rVV10", "program": "dft", "energy_above_hull_meV_per_atom": 0, "magnetic_order": "none"}, "notes_on_the_results": {"notes": ["By Löwdin's projections, O's p orbital along the axis of Vzz holds 1.61 electrons, and the two across it 1.69 each on average. These counts move charge from anions to cations, so they compare only between sites with like neighbours, and to about 0.03 electron. In our tests an imbalance of under 0.2 electron followed the gradient poorly.", "The remaining notes are on the crystal's structure and ground state.", "The crystal's relaxation began in space group I4mm with 7 atoms in the primitive cell, and ended within 0.03 Å of the higher symmetry of space group I4/mmm."]}, "run_times": {"this_property": ["r²SCAN+rVV10 single point with electric field gradients (7 atoms, 243 k-points): 12 s on 4 vCPUs (AMD EPYC).", "r²SCAN+rVV10 single point (7 atoms, 243 k-points): 13 s on 4 vCPUs (AMD EPYC).", "Together these used 1.7 vCPU-minutes."]}}